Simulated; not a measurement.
{"material": "amorphous Hf₇₉Sr₂₁ oxide", "family": "amorphous high-κ oxides", "design": {"base": "Hf", "second": "Sr", "second_percent": 21, "third": null, "third_percent": 0, "fourth": null, "fourth_percent": 0, "nitrogen": 0}, "nominal_atomic_percent": {"Hf": 28.32, "O": 64.16, "Sr": 7.53}, "method": "One cell of this glass, which learned potentials quenched from the melt and DFT then relaxed. One cell's values scatter about the glass's. Springs kept the hot anions from pairing. So fast a quench leaves more disorder than a real glass has, and the composition may really crystallise or unmix. VASP then calculated the cells in r²SCAN+rVV10 at one k-point, without spin. A cell counts as relaxed if no force is over 0.15 eV/Å. A learned potential proposes how the ions follow a strain or a field, and directions in which it slides are pinned. That can leave one cell's modulus a fifth too high. The moduli are Voigt's averages, an upper bound. Neighbours are counted within 1.32 times the cation's usual distance to its three nearest anions, and their means are over the cations. The mean bond length averages each kind of bond's median. The formation energy is from the elements' crystals and molecules, whose runs had their own cutoff and k-meshes, with no correction. The electrons' responses are plain r²SCAN's. The spectrum is of independent electrons on a finer mesh, with the empty bands raised by HSE06's shift. Tauc's line is fitted where α is 30,000 to 200,000 per cm, and no gap is given where it ends well below the cells' lowest transitions. The index is at 633 nm, from ε∞ in a finite field, with that spectrum's dispersion.", "check_against_measurements": {"summary": "Against measurements on dense films and bulk glasses of oxides and oxynitrides, this method's mean error, and its root-mean-square error in a change, were: density 1% low and 5% (45 cases); Young's modulus 18% low and 21% (29 cases); index 1% high and 3% (34 cases); dielectric constant κ 3% low and 37% (76 cases); Tauc gap 13% low and 23% (31 cases, and 1 with no value). Over amorphous materials of all sorts, they were 1% high and 2% for 50 bond lengths, and 1% high and 13% for 53 coordination numbers. No formation energy or thermal conductivity was compared.", "properties": {"density": {"bar": "met", "least_change_taken_as_resolved": "12%"}, "Young's modulus": {"bar": "missed, with an error in a change of 21% (23% among films), against a bar of 11% and 64% for predicting no change", "least_change_taken_as_resolved": "26%"}, "refractive index": {"bar": "missed, with an error in a change of 4.1% among films, against a bar of 3.5% and 19% for predicting no change", "least_change_taken_as_resolved": "7%"}, "dielectric constant κ": {"bar": "missed, with an error in a change of 37% (45% among films), against a bar of 15% and 90% for predicting no change", "least_change_taken_as_resolved": "57%"}, "Tauc gap": {"bar": "missed, with an error in a change of 23%, against a bar of 9% and 39% for predicting no change", "least_change_taken_as_resolved": "26%"}, "mean bond length": {"bar": "missed, with an error in a change of 2.7% among films, against a bar of 2% and 22% for predicting no change", "least_change_taken_as_resolved": "4%"}, "mean coordination number": {"bar": "missed, with an error in a change of 13% (15% among films), against a bar of 10% and 69% for predicting no change", "least_change_taken_as_resolved": "17%"}}}, "atoms_in_the_cell": {"Hf": 28, "O": 63, "Sr": 7}, "density_g_per_cm3": 8.245, "youngs_modulus_gpa": 108.576, "mean_coordination": 6.343, "mean_bond_length_angstrom": 2.192, "formation_energy_ev_per_atom": -3.672, "bulk_modulus_gpa": 101.6, "shear_modulus_gpa": 41.069, "failures": [], "structure_from_the_learned_potential": {"cubic_cell_side_angstrom": 11.037, "positions_angstrom": {"Hf": [[6.01, 1.378, 9.598], [0.949, 9.579, 8.656], [0.47, 4.611, 3.951], [6.68, 10.779, 1.318], [3.54, 1.044, 2.236], [0.442, 6.348, 9.071], [2.771, 2.798, 5.564], [8.272, 4.529, 2.36], [6.261, 8.397, 6.001], [9.022, 1.903, 1.041], [2.785, 2.079, 8.819], [9.755, 7.839, 3.529], [6.564, 8.308, 9.169], [7.831, 10.613, 4.294], [3.262, 7.114, 9.557], [3.998, 10.02, 10.754], [3.752, 10.303, 7.279], [9.284, 0.326, 9.082], [9.176, 8.673, 7.183], [6.056, 2.466, 3.848], [8.065, 5.596, 5.47], [2.39, 4.057, 0.509], [10.843, 3.484, 6.978], [7.478, 2.318, 6.981], [5.534, 3.6, 0.699], [9.26, 8.515, 0.031], [0.877, 1.079, 0.093], [4.287, 9.369, 3.582]], "O": [[10.963, 7.827, 7.683], [10.07, 4.82, 5.651], [7.51, 7.344, 10.604], [10.073, 1.699, 10.288], [2.31, 6.423, 7.925], [7.346, 1.417, 5.194], [1.856, 3.285, 7.466], [0.637, 2.773, 5.173], [1.305, 8.095, 9.964], [4.914, 9.77, 1.664], [10.475, 4.767, 8.446], [4.283, 9.095, 5.615], [2.729, 1.755, 3.944], [1.918, 9.641, 6.855], [2.681, 10.403, 3.26], [8.414, 6.36, 3.27], [5.157, 6.767, 8.999], [3.272, 9.169, 8.964], [5.141, 1.12, 0.553], [1.412, 2.817, 10.149], [9.988, 3.721, 3.08], [6.125, 6.427, 5.537], [10.304, 10.385, 7.619], [4.197, 0.473, 9.118], [2.295, 4.806, 5.052], [9.018, 7.454, 5.51], [6.012, 9.92, 10.365], [7.819, 9.136, 1.399], [10.004, 6.802, 10.318], [6.716, 5.163, 1.182], [10.7, 1.058, 1.7], [7.454, 0.758, 8.309], [5.596, 9.388, 7.656], [9.149, 3.856, 0.664], [9.488, 2.102, 7.481], [7.311, 4.14, 4.218], [4.606, 2.943, 2.463], [7.799, 9.811, 6.176], [2.498, 10.904, 0.667], [7.141, 2.758, 2.021], [8.126, 0.536, 2.55], [10.534, 10.125, 10.338], [1.627, 4.874, 2.246], [5.676, 2.472, 7.835], [4.107, 5.054, 0.928], [3.702, 7.564, 3.211], [3.256, 1.197, 6.823], [0.34, 6.768, 3.928], [6.482, 9.1, 4.033], [7.796, 0.698, 10.89], [3.78, 8.053, 0.222], [6.721, 3.157, 10.177], [3.973, 3.147, 10.148], [9.661, 9.805, 4.157], [10.41, 8.216, 1.683], [8.469, 9.305, 9.108], [2.119, 2.211, 1.403], [1.898, 5.705, 10.454], [7.595, 4.361, 7.041], [7.509, 7.472, 7.545], [4.765, 3.341, 5.189], [5.474, 0.534, 3.357], [1.537, 0.458, 9.151]], "Sr": [[5.157, 4.86, 7.361], [1.674, 7.4, 1.527], [4.033, 5.203, 3.466], [1.886, 7.398, 5.803], [8.32, 5.053, 9.801], [5.94, 7.372, 1.421], [0.523, 0.582, 3.902]]}}, "structure_relaxed_by_dft": {"cubic_cell_side_angstrom": 11.006, "positions_angstrom": {"Hf": [[5.988, 1.343, 9.576], [0.947, 9.545, 8.624], [0.442, 4.577, 3.932], [6.679, 10.781, 1.326], [3.544, 1.031, 2.222], [0.442, 6.33, 9.04], [2.764, 2.784, 5.539], [8.239, 4.531, 2.34], [6.248, 8.364, 5.986], [9.03, 1.927, 1.065], [2.791, 2.072, 8.782], [9.709, 7.823, 3.52], [6.558, 8.306, 9.155], [7.792, 10.596, 4.298], [3.264, 7.075, 9.533], [3.981, 9.97, 10.718], [3.746, 10.271, 7.258], [9.259, 0.351, 9.064], [9.155, 8.667, 7.16], [6.057, 2.469, 3.828], [8.026, 5.57, 5.469], [2.375, 4.039, 0.498], [10.811, 3.464, 6.96], [7.435, 2.311, 6.985], [5.515, 3.578, 0.678], [9.244, 8.506, 0.034], [0.883, 1.058, 0.082], [4.277, 9.338, 3.573]], "O": [[10.938, 7.801, 7.654], [10.014, 4.791, 5.621], [7.494, 7.345, 10.601], [10.056, 1.714, 10.275], [2.327, 6.388, 7.89], [7.317, 1.424, 5.196], [1.849, 3.276, 7.43], [0.628, 2.758, 5.149], [1.317, 8.066, 9.945], [4.882, 9.782, 1.656], [10.427, 4.766, 8.397], [4.276, 9.067, 5.604], [2.72, 1.76, 3.91], [1.917, 9.607, 6.825], [2.668, 10.366, 3.259], [8.363, 6.359, 3.239], [5.165, 6.749, 8.976], [3.27, 9.116, 8.932], [5.141, 1.151, 0.562], [1.414, 2.806, 10.1], [9.932, 3.643, 3.056], [6.079, 6.398, 5.538], [10.279, 10.369, 7.595], [4.171, 0.458, 9.095], [2.259, 4.796, 5.027], [8.947, 7.437, 5.487], [6.001, 9.942, 10.328], [7.803, 9.132, 1.418], [9.976, 6.797, 10.281], [6.689, 5.149, 1.161], [10.702, 1.042, 1.702], [7.43, 0.745, 8.285], [5.586, 9.363, 7.642], [9.133, 3.884, 0.648], [9.455, 2.093, 7.48], [7.282, 4.135, 4.205], [4.602, 2.932, 2.455], [7.766, 9.796, 6.17], [2.49, 10.848, 0.662], [7.127, 2.755, 2.001], [8.129, 0.567, 2.568], [10.528, 10.112, 10.309], [1.593, 4.842, 2.229], [5.62, 2.439, 7.815], [4.081, 5.039, 0.922], [3.674, 7.533, 3.217], [3.252, 1.192, 6.788], [0.311, 6.732, 3.917], [6.457, 9.068, 4.019], [7.798, 0.708, 10.873], [3.798, 8.008, 0.232], [6.717, 3.134, 10.127], [3.974, 3.144, 10.11], [9.629, 9.776, 4.17], [10.385, 8.191, 1.679], [8.456, 9.292, 9.09], [2.141, 2.189, 1.371], [1.885, 5.681, 10.413], [7.551, 4.354, 7.046], [7.504, 7.451, 7.541], [4.747, 3.341, 5.169], [5.489, 0.521, 3.355], [1.542, 0.449, 9.107]], "Sr": [[5.106, 4.844, 7.355], [1.67, 7.364, 1.522], [4.013, 5.17, 3.453], [1.919, 7.358, 5.756], [8.275, 5.055, 9.752], [5.947, 7.354, 1.455], [0.511, 0.553, 3.91]]}}, "run_times": ["melt and quench on the learned potential PET-MAD-S 1.6 (with VASP's single points, to correct its pressure), 6 runs (98 to 100 atoms): 6,552 to 9,594 s each on 4 vCPUs (AMD EPYC, Intel Xeon).", "r²SCAN+rVV10 relaxation in VASP, 6 runs (98 to 100 atoms): 321 to 2,316 s each on 16 vCPUs (AMD EPYC).", "r²SCAN response to a field in VASP, 4 runs (98 to 100 atoms): 1,190 to 5,933 s each on 16 vCPUs (AMD EPYC).", "r²SCAN+rVV10 force constants in VASP, 4 runs (98 to 100 atoms): 609 to 1,777 s each on 16 vCPUs (AMD EPYC).", "r²SCAN+rVV10 elastic constants in VASP, 6 runs (98 to 100 atoms): 743 to 1,917 s each on 16 vCPUs (AMD EPYC).", "HSE06 levels in VASP, 4 runs (98 to 100 atoms): 218 to 458 s each on 16 vCPUs (AMD EPYC).", "r²SCAN optical spectrum in VASP, 4 runs (98 to 100 atoms): 550 to 719 s each on 16 vCPUs (AMD EPYC)."]}